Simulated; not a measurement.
{"formula": "CdGa2SnAs4", "space_group": "I-42m", "property": "Raman spectrum", "method": {"name": "harmonic modes at Γ, from force constants by displacements in r²SCAN+rVV10, and Born charges and Raman tensors by perturbation theory in r²SCAN, with Placzek's formula for a powder's areas at 532 nm and 300 K, off resonance", "program": "The DFT code, with our own scripts for the modes, their symmetries and their areas", "known_error": "In our tests on 40 insulators, half of 110 measured Raman lines were met within 1.4%, and nine in ten within 7%."}, "notes": ["Strongest means of largest area. Widths aren't calculated, and a narrow line may stand taller.", "Only a few kinds of bond are examined in naming a mode's motion, so it may also stretch others.", "Stability away from Γ wasn't calculated.", "The values leave out spin–orbit coupling.", "The remaining notes are on the crystal's structure and ground state.", "The ground state's two gaps alone don't show whether spin–orbit coupling has inverted the bands.", "With spin–orbit coupling a gap in r²SCAN+rVV10 is usually too narrow, unless the bands are inverted, so it needn't be nearer the real one than the gap without."], "caution": "Some of these results are doubtful; see the notes after them.", "structure": {"cell": {"a": 5.852, "c": 11.732}, "sites": [["Cd", "2a", 0, 0, 0], ["Ga", "4d", 0, 0.5, 0.25], ["Sn", "2b", 0, 0, 0.5], ["As", "8i", 0.2502, 0.2502, 0.1346]], "relaxed_in": "r²SCAN+rVV10", "starting_structure": "a calculated one from the Alexandria database"}, "values": {"lines_allowed_by_symmetry": 14, "strongest_line_cm-1": null, "strongest_line_percent_of_area": null, "strongest_line_efficiency_1e-9_per_cm_per_sr": null, "total_efficiency_1e-9_per_cm_per_sr": null, "lines": [{"frequency_cm-1": 58, "symmetry": "E", "area_percent_of_strongest": null, "kinetic_energy_and_motion": "As 36%, Cd 32%, Ga 28%"}, {"frequency_cm-1": 72, "symmetry": "B2", "area_percent_of_strongest": null, "kinetic_energy_and_motion": "Cd 47%, Sn 27%, As 25%"}, {"frequency_cm-1": 89, "symmetry": "E", "area_percent_of_strongest": null, "kinetic_energy_and_motion": "Sn 35%, As 34%, Ga 17%"}, {"frequency_cm-1": 90, "symmetry": "B1", "area_percent_of_strongest": null, "kinetic_energy_and_motion": "Ga 69%, As 31%"}, {"frequency_cm-1": 170, "symmetry": "E", "area_percent_of_strongest": null, "kinetic_energy_and_motion": "Ga 47%, Cd 27%, As 16%"}, {"frequency_cm-1": 191, "symmetry": "A1", "area_percent_of_strongest": null, "kinetic_energy_and_motion": "As 100%"}, {"frequency_cm-1": 192, "symmetry": "B2", "area_percent_of_strongest": null, "kinetic_energy_and_motion": "Sn 32%, Cd 27%, Ga 24%"}, {"frequency_cm-1": 208, "symmetry": "A1", "area_percent_of_strongest": null, "kinetic_energy_and_motion": "As 100%"}, {"frequency_cm-1": 222, "symmetry": "E", "area_percent_of_strongest": null, "kinetic_energy_and_motion": "As 57%, Ga 20%"}, {"frequency_cm-1": 234, "symmetry": "E", "area_percent_of_strongest": null, "kinetic_energy_and_motion": "As 62%, Ga 21%, Sn 17%; stretches Sn–As and Ga–As"}, {"frequency_cm-1": 238, "symmetry": "B2", "area_percent_of_strongest": null, "kinetic_energy_and_motion": "As 56%, Ga 28%"}, {"frequency_cm-1": 239, "symmetry": "B1", "area_percent_of_strongest": null, "kinetic_energy_and_motion": "As 69%, Ga 31%; stretches Ga–As"}, {"frequency_cm-1": 244, "symmetry": "E", "area_percent_of_strongest": null, "kinetic_energy_and_motion": "As 51%, Ga 46%; stretches Ga–As"}, {"frequency_cm-1": 248, "symmetry": "B2", "area_percent_of_strongest": null, "kinetic_energy_and_motion": "As 58%, Ga 27%; stretches Sn–As and Ga–As"}], "optical_modes_by_where_symmetry_allows_them": {"Raman": "2A1 + 2B1", "Raman and infrared": "4B2 + 6E", "neither Raman nor infrared": "A2"}, "mean_electronic_permittivity": null}, "ground_state": {"method": "r²SCAN+rVV10", "program": "dft", "energy_above_hull_meV_per_atom": 24, "magnetic_order": "none"}, "notes_on_the_results": {"notes": ["In r²SCAN+rVV10 the crystal has almost no gap, so any laser would be in resonance.", "In r²SCAN+rVV10 the least direct gap is only 0.27 eV, under our limit of 0.3 eV, below which the response to a field may not be converged.", "In r²SCAN+rVV10 the least direct gap is only 0.27 eV, under our limit of 0.7 eV, below which a response of third order depends strongly on the gap, and may not be converged. So the lines' areas, the permittivity and any longitudinal frequency are unsettled, and nothing that rests on them counts as a value.", "By the unsettled areas, the line of largest area, at 244 cm⁻¹ and of symmetry E, has an efficiency of 14102 × 10⁻⁹ per cm and steradian, and 24% of the area of all the transverse lines. Together, they have 59247 × 10⁻⁹ per cm and steradian.", "The line at 248 cm⁻¹ is 79% as strong as the strongest, so the calculation's error could make them change places.", "With a least direct gap of only 0.27 eV in r²SCAN+rVV10, the Raman strengths are rough, and in our test a gap of 1.2 eV gave ZnO the wrong strongest line. They grow fast as a gap narrows, so any error in the gap shows in them, and a laser of 2.33 eV that is near the real gap, or above it, gives other strengths, by resonance.", "Polar modes are given at their transverse frequencies, with only the Raman area that is scattered within about 15 cm⁻¹ of those. Their longitudinal and oblique waves scatter at other frequencies, up to 261 cm⁻¹, and are left out of the lines, the total and the shares.", "The remaining notes are on the crystal's structure and ground state.", "In r²SCAN+rVV10, a gap as narrow as this crystal's is often half the real one, or less."]}, "run_times": {"this_property": ["r²SCAN+rVV10 finite-difference Γ-point phonons with their ground state, 2 runs (8 atoms): 88 s (200 k-points) and 4.4 min (800 k-points) on 16 vCPUs (AMD EPYC).", "r²SCAN DFPT permittivity and Born charges with their ground state (8 atoms, 200 k-points, further k-points of its own for the field's response): 64 s on 16 vCPUs (AMD EPYC).", "r²SCAN DFPT Raman tensors and χ⁽²⁾ with their ground state (8 atoms, 4×4×4 k-mesh, 8×8×8 k-mesh for the density and further k-points of its own for the field's response): 22 min on 16 vCPUs (AMD EPYC).", "Together these used 7.7 vCPU-hours."]}}